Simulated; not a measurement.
{"formula": "Cu6SnSi", "space_group": "Pmm2", "property": "orbital make-up of the electronic states", "method": {"name": "r²SCAN, with Löwdin's projections of the states", "program": "our DFT code", "known_error": "In our tests on 61 crystals, our DFT code and VASP agreed within 0.05 eV on a centre and 1 point on a share nine times in ten, but another choice of orbitals often changes a share by 10 to 60% of itself, and typically moves a centre by 0.1 eV, or by 0.3 for an early metal's d and 0.7 for a metal's p."}, "notes": ["Our DFT code projects the states on free atoms' orbitals, made orthogonal by Löwdin's method, and our own script averages over energy, so counts and shares are approximate.", "A shell's centre is the mean energy of the middle 80% of its filled states, over all its element's atoms, and its marks are the means around their 10% and 90% points. Its count includes its share of the bonds, so a formally empty shell has one too.", "Energies are from the Fermi level, and states are counted down to −12 eV, or −17 for Sn 5s, Sn 5p and Si 3p. A shell may have gaps between its marks, so its centre is a mean and needn't be a level. Weight in a distant band can pull a mark far out, and the centre too.", "Densities of states are of both spins, and are converged to about 5%, except beside narrow peaks and in dips. Those at the Fermi level are averaged over about 0.1 eV, so beside a steep edge they take in its tail.", "The rest of the states lies in shells that aren't named, such as most elements' outer s, or in no orbital, as between the atoms. Most metals' empty p shells aren't projected on, so their neighbours' counts and shares take in part of that weight.", "These states are calculated without spin–orbit coupling, which would split Sn 5p.", "The remaining notes are on the crystal's structure and ground state.", "r²SCAN puts grey tin, the reference for Sn, about 0.1 eV per atom too far below white tin, the metal (against the real difference in Mehl et al., arXiv:2010.07168). So a metal's formation energy can be about 0.1 eV too high for each Sn atom, as our fit to measured intermetallics also finds, with a wide scatter. That changes its energy above the hull only where elemental Sn is a competing phase."], "structure": {"cell": {"a": 4.145, "b": 5.482, "c": 4.533}, "sites": [["Cu", "1a", 0, 0, 0], ["Cu", "1d", 0.5, 0.5, 0.3516], ["Cu", "2g", 0, 0.2286, 0.4821], ["Cu", "2h", 0.5, 0.2266, 0.8121], ["Sn", "1b", 0, 0.5, 0.9705], ["Si", "1c", 0.5, 0, 0.3209]], "relaxed_in": "r²SCAN", "starting_structure": "a calculated one from the Alexandria database"}, "values": {"filled_shells": {"Cu 3d": {"electrons_per_atom": 9.8, "centre_eV": -3.49, "lower_mark_eV": -4.9, "upper_mark_eV": -2.3}, "Sn 5s": {"electrons_per_atom": 1.5, "centre_eV": -8.33, "lower_mark_eV": -10.8, "upper_mark_eV": -1.9}, "Sn 5p": {"electrons_per_atom": 3.4, "centre_eV": -4.16, "lower_mark_eV": -7.3, "upper_mark_eV": -0.7}, "Si 3p": {"electrons_per_atom": 3.5, "centre_eV": -4.32, "lower_mark_eV": -7.3, "upper_mark_eV": -0.8}}, "states_at_the_fermi_level_per_eV_per_atom": 0.24, "mean_states_per_eV_per_atom_in_ranges_from_the_fermi_level": {"−1.5 to 0 eV": 0.35, "−0.3 to 0 eV": 0.27, "0 to 0.3 eV": 0.22, "0 to 1.5 eV": 0.18}, "shares_at_the_fermi_level_percent": {"Cu 3d": 27, "Sn 5p": 22, "Si 3p": 20, "Sn 5s": 3, "the rest": 27}, "states_at_the_fermi_level_per_eV_per_atom_of_its_element": {"Cu 3d": 0.086, "Sn 5s": 0.054, "Sn 5p": 0.41, "Si 3p": 0.39}}, "ground_state": {"method": "r²SCAN", "program": "our DFT code", "energy_above_hull_meV_per_atom": 59, "magnetic_order": "none"}, "notes_on_the_results": {"notes": ["Within 1.5 eV of the Fermi level the density of states, per eV and atom and averaged over about 0.1 eV, is highest (0.43) at the lower end of that range. Within 1.5 eV of the Fermi level it is lowest (0.14) at +1.05 eV."]}, "run_times": {"this_property": ["Our DFT code, r²SCAN single point with density of states (8 atoms, 504 k-points, 2,880-point k-mesh for the density of states): 36 s on 16 vCPUs (AMD EPYC)."]}}